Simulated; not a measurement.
{"formula": "Ca3SbTe", "space_group": "Cmce", "property": "Bader charges", "method": {"name": "r²SCAN+rVV10, with Bader's analysis of the density", "program": "our DFT code", "known_error": "In our tests on over 100 crystals, our DFT code's and VASP's mean charges of an element differed by 0.01 e in the median, and by about 0.3 e at most, in perchlorates, where our DFT code's match a calculation with all the electrons."}, "notes": ["A Bader charge is not an oxidation state: in a salt it's usually smaller, and in an alloy it also counts how the atoms share the space.", "Our own script averages the atoms' charges, and gives any maximum of the density on a bond between two like atoms of a non-metal or metalloid to those atoms.", "The values leave out spin–orbit coupling.", "The remaining notes are on the crystal's structure and ground state.", "Without spin–orbit coupling, a narrow gap in r²SCAN+rVV10 of a compound of Sb, Te, Hg or Tl can be too wide as well as too narrow."], "structure": {"cell": {"a": 13.09, "b": 11.334, "c": 8.534}, "sites": [["Ca", "8f", 0, 0.0774, 0.2184], ["Ca", "16g", 0.1533, 0.1491, 0.5855], ["Sb", "8e", 0.25, 0.1001, 0.25], ["Te", "8f", 0, 0.1813, 0.8831]], "relaxed_in": "r²SCAN+rVV10", "starting_structure": "a calculated one from the Alexandria database"}, "values": {"mean_charges_e": {"Ca": 1.35, "Sb": -2.08, "Te": -1.57}, "mean_basin_volumes_Å3": {"Ca": 16.3, "Sb": 56.0, "Te": 47.9}, "electrons_outside_the_atoms_per_formula_unit": 0.39}, "ground_state": {"method": "r²SCAN+rVV10", "program": "our DFT code", "energy_above_hull_meV_per_atom": 89, "magnetic_order": "none"}, "notes_on_the_results": {"notes": ["The density has maxima away from the nuclei, whose 0.39 electrons per formula unit belong to no atom.", "The basins leave out 4% of the cell, where the density is under 0.001 electrons per bohr³ or belongs to no atom."]}, "run_times": {"this_property": ["Our DFT code, r²SCAN+rVV10 single point with Bader charges (20 atoms, 72 k-points): 18 s on 16 vCPUs (AMD EPYC)."]}}